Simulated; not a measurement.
{"series": "On bare monoclinic HfO₂(-111), one Hf atom takes one tfac after another", "what_changes": "their number", "about": "These values are gathered from the members' own records, and the series may have further members that aren't given here. A pair of members is compared in the methods that have both. The methods disagree on it if two put it in opposite orders, each by more than any stated margin, and it's otherwise too close to tell if one is within that margin. Signs are counted likewise. A percentage is null where the mean size is within the margin. Agreement between methods doesn't show that they're right.", "quantities": [{"quantity": "the energy to take up the last ligand from its acid, in eV", "methods_and_checks": ["A model of a step in thermal atomic layer etching. Materials and reagents are varied systematically, so this pair needn't be a known or workable etch. Each value is the energy of its equation's right side less the left, so a large positive one is a very unfavourable step. What isn't in square brackets is a gas. Each gas is the one written molecule, though some would condense or form dimers, as those of Al and Ga do strongly. Plane-wave PAW DFT, with no zero-point terms. Learned potentials proposed the structures, r²SCAN+rVV10 converged them, and any other method is a single point on those. RPBE has no dispersion term, so can put a state that dispersion binds, as it does a large adsorbed molecule, far too high. This sort missed our check against whether acetylacetone etches oxide powders continuously, a little or not at all, which tests only an order. Over 9 cases, the energy of an atom's whole removal from one flat face in r²SCAN+rVV10 put 7 of 20 like pairs (35%) in the measured order, where the mark was 75% and chance gives 50%. So these energies alone don't tell which oxides an acid etches. No other acid was tested. Split afterwards, 4 of 6 pairs of one valence were right, but only 3 of the other 14. The likely reason is that these energies lack the entropy of the gas that is used up, and so favour a metal that takes more ligands. With two or more ligands on the atom, one search alone can miss a far lower form. "], "members": [{"member": "1", "note": "[surface] + Htfac → [Hf with 1 tfac, 1 H]. tfac is trifluoroacetylacetonate.", "r²SCAN+rVV10": -3.02, "HSE06-D3(BJ)": -2.91, "rev-vdW-DF2": -2.48, "RPBE": -0.81, "ωB97M-V": -3.19}, {"member": "2", "note": "[Hf with 1 tfac, 1 H] + Htfac → [Hf with 2 tfac, 2 H]. With 2 tfac, 1 of the surface's own O has changed site. That state's energy includes this, on which the methods can differ much. tfac is trifluoroacetylacetonate. By a learned potential, the surface with 2 tfac on its Hf atom and 2 H on its O atoms is metastable by about 0.5 eV.", "r²SCAN+rVV10": -2.37, "HSE06-D3(BJ)": -2.3, "rev-vdW-DF2": -1.94, "RPBE": -0.35, "ωB97M-V": -2.46}, {"member": "3", "note": "[Hf with 2 tfac, 2 H] + Htfac → [Hf with 3 tfac, 3 H]. With 2 tfac, 1 of the surface's own O has changed site. That state's energy includes this, on which the methods can differ much. With 3 tfac, 1 proton lies under the surface, and no way there was calculated. So that state's energy isn't that of binding on top. tfac is trifluoroacetylacetonate. By a learned potential, the surface with 3 tfac on its Hf atom and 3 H on its O atoms is metastable by about 2.1 eV. Its own record lists a doubt.", "r²SCAN+rVV10": -0.48, "HSE06-D3(BJ)": -0.16, "rev-vdW-DF2": -0.16}, {"member": "4", "note": "[Hf with 3 tfac, 3 H] + Htfac → [Hf with 4 tfac, 4 H]. With 3 tfac, 1 proton lies under the surface, and no way there was calculated. So that state's energy isn't that of binding on top. With 4 tfac, the Hf atom has moved 4.2 Å from its site, and is already partly removed. tfac is trifluoroacetylacetonate. By a learned potential, the surface with 3 tfac on its Hf atom and 3 H on its O atoms is metastable by about 2.1 eV. Its own record lists a doubt.", "r²SCAN+rVV10": -1.59, "HSE06-D3(BJ)": -1.64, "rev-vdW-DF2": -1.43, "ωB97M-V": -1.73}]}]}